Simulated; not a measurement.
{"formula": "TiMoS3", "space_group": "P2_1/m", "property": "electric field gradients and quadrupole couplings", "method": {"name": "r²SCAN", "program": "dft", "known_error": "In our tests on 74 crystals, 83 quadrupole couplings of various elements lay typically 10% from the measured ones, and within 25% four times in five, though small ones can be far off."}, "notes": ["The gradients are for atoms at rest. Vzz is the tensor's principal value of largest size. A coupling is the size of eQVzz/h, for the isotope's tabulated quadrupole moment Q (Stone, IAEA, INDC(NDS)-0833, 2021). A site's number counts its element's sites in the structure's order."], "caution": "Some of these results are doubtful; see the notes after them.", "values": {"sites": {"Ti": {"Vzz_1e21_V_per_m2": -2.88, "asymmetry": 0.67, "Vzz_axis": "at 45° to its shortest bond (to S)", "isotope": "49Ti", "quadrupole_coupling_size_MHz": 17.2, "highest_NQR_line_MHz": 3.51}, "Mo": {"Vzz_1e21_V_per_m2": -8.83, "asymmetry": 0.13, "isotope": "95Mo", "quadrupole_coupling_size_MHz": 4.7, "highest_NQR_line_MHz": 1.4}, "S1": {"Vzz_1e21_V_per_m2": -3.6, "asymmetry": 0.95, "isotope": "33S", "quadrupole_coupling_size_MHz": 6.04, "highest_NQR_line_MHz": 3.45}, "S2": {"Vzz_1e21_V_per_m2": -5.03, "asymmetry": 0.13, "isotope": "33S", "quadrupole_coupling_size_MHz": 8.43, "highest_NQR_line_MHz": 4.23}, "S3": {"Vzz_1e21_V_per_m2": 2.98, "asymmetry": 0.57, "isotope": "33S", "quadrupole_coupling_size_MHz": 5.0, "highest_NQR_line_MHz": 2.63}}}, "structure": {"cell": {"a": 6.137, "b": 3.286, "c": 8.738, "beta": 105.65}, "sites": [["Ti", "2e", 0.2387, 0.25, 0.4938], ["Mo", "2e", 0.3842, 0.25, 0.8766], ["S", "2e", 0.5205, 0.25, 0.3301], ["S", "2e", 0.7758, 0.25, 0.9915], ["S", "2e", 0.9968, 0.25, 0.6749]], "relaxed_in": "r²SCAN", "starting_structure": "a calculated one from the Materials Project"}, "ground_state": {"method": "r²SCAN", "program": "dft", "energy_above_hull_meV_per_atom": 30, "magnetic_order": "none"}, "notes_on_the_results": {"notes": ["At Mo, S1, S2 and S3, a coarser mesh of k-points may change the gradient by up to a quarter, or by 0.04 × 10²¹ V/m² where it is small.", "Where the asymmetry is near 1, Vzz's sign and axis say little."]}, "run_times": {"this_property": ["r²SCAN single point with electric field gradients, 2 runs (10 atoms): 16 s (1,144 k-points) and 25 s (2,380 k-points) on 16 vCPUs (AMD EPYC)."]}}